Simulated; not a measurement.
{"formula": "Sr2ScSbO6", "space_group": "P2_1/c", "property": "point defect", "of": {"defect": "Sb vacancy"}, "method": {"name": "HSE06 supercell at one k-point, with the atoms held where r²SCAN left them after a search in PBEsol, and corrected for its size", "program": "VASP 6.6.1, with our DFT code for the band gap and the permittivities, and pydefect 0.10.1 for the correction", "known_error": "This sort of defect wasn't checked systematically, but donors' levels deeper than 0.1 eV were 0.3 eV from measured ones on average, and anion vacancies' 0.5 eV; it binds localised holes less deeply than our study in r²SCAN, by up to 2 eV in the widest gaps."}, "notes": ["Charges from +3 to −5 were calculated, in a supercell of 80 atoms whose images lie 11.4 Å apart. There, at one mean-value k-point, away from Γ, VASP relaxed 78 defect structures with PBEsol, and then, with r²SCAN, the best at each charge that the defect held. A relaxation stops, often at its first step in the second functional, once it is predicted to gain under 4 meV more in the first or 8 meV in the second, and that gain is counted. One that runs out of steps may have up to 50 meV left. The size correction (after Kumagai and Oba) uses a static permittivity of 18 to 21 by axis.", "The remaining notes are on the crystal's structure and ground state.", "The gap in r²SCAN is typically 20 to 30% too narrow, by our tests."], "caution": "Some of these results are doubtful; see the notes after them.", "values": {"stable_charges": null, "transition_levels": null}, "structure": {"cell": {"a": 5.7, "b": 5.689, "c": 9.848, "beta": 125.3}, "sites": [["Sr", "4e", 0.254, 0.0167, 0.7503], ["Sc", "2a", 0, 0, 0], ["Sb", "2d", 0.5, 0, 0.5], ["O", "4e", 0.2001, 0.0074, 0.2568], ["O", "4e", 0.2641, 0.7212, 0.0296], ["O", "4e", 0.3098, 0.2333, 0.0297]], "relaxed_in": "r²SCAN", "starting_structure": "a calculated one from the Materials Project"}, "ground_state": {"method": "r²SCAN", "program": "our DFT code", "energy_above_hull_meV_per_atom": 0, "magnetic_order": "none"}, "notes_on_the_results": {"notes": ["VASP then ran HSE06 on ten of the defect's structures and on the perfect cell, with the atoms held. Those are the states that were stable in r²SCAN or might become so, and the hybrid hasn't tested any other charge. The valence-band top is the perfect cell's highest level, moved by r²SCAN's step from its k-point to the true top, and the gap of 5.7 eV is HSE06's by our DFT code. These values leave out spin–orbit coupling, which hardly changes the ground state's gap.", "Its levels in HSE06 aren't settled, since not every run finished soundly.", "Counting from the valence-band top, the study from r²SCAN's energies, in the same gap, has (+3/−1) at 1.79 eV; (−1/−4) at 2.15 eV; (−4/−5) at 2.34 eV. That study's energy at a charge of −4 isn't plain r²SCAN's, whose self-interaction tends to spread a carrier. The trapped hole's energy is taken from its orbital, as calculated in the same structure without that carrier.", "These further numbers aren't settled. By HSE06's own states, at +3, +2, +1, 0, −1, −2, −3, −4 and −5, (+3/−1) lies 1.85 eV above the valence-band top, the metastable (−4/−5) lies 2.00 eV above the valence-band top and (−1/−5) lies 2.27 eV above the valence-band top."]}, "run_times": {"this_property": ["Our DFT code, r²SCAN single point (20 atoms, 36 k-points): 11 s on 4 vCPUs (Intel Xeon 6975P-C).", "Our DFT code, HSE06 single point with band energies (20 atoms, 24 k-points, bands at 3 k-points): 95 s on 16 vCPUs (Intel Xeon).", "Our DFT code, r²SCAN single point with band energies (20 atoms, 80 k-points, bands at 4 k-points): 30 s on 4 vCPUs (Intel Xeon).", "Our DFT code, r²SCAN DFPT Γ-point phonons, permittivity and Born charges with their ground state (20 atoms, 36 k-points, further k-points of its own for the field's response): 43 s on 16 vCPUs (AMD EPYC).", "pydefect, finite-size charge corrections, 104 runs: 1 to 4 s each on 4 vCPUs, summing to 4.2 min.", "Its runs, timed or not, include those on the perfect crystal, and the semilocal search for the defect's structures."]}}